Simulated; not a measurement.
{"formula": "CoNi5Ga6", "space_group": "Immm", "property": "Bader charges", "method": {"name": "r²SCAN, with Bader's analysis of the density", "program": "our DFT code", "known_error": "In our tests on over 100 crystals, our DFT code's and VASP's mean charges of an element differed by 0.01 e in the median, and by about 0.3 e at most, in perchlorates, where our DFT code's match a calculation with all the electrons."}, "notes": ["A Bader charge is not an oxidation state: in a salt it's usually smaller, and in an alloy it also counts how the atoms share the space.", "Our own script averages the atoms' charges, and gives any maximum of the density on a bond between two like atoms of a non-metal or metalloid to those atoms.", "Electrons between the atoms, as in an electride, count as an atom's unless the density has a maximum there.", "The remaining notes are on the crystal's structure and ground state.", "r²SCAN puts the magnetic metals Cr, Fe and Co too low in energy beside many of their compounds, so one that has been made can seem unstable, most of all where that element is among its competing phases.", "r²SCAN can give a metal moments that are too large, or that the real one lacks, and can choose the wrong order."], "values": {"mean_charges_e": {"Co": -0.21, "Ni": -0.36, "Ga": 0.33}, "mean_basin_volumes_Å3": {"Co": 11.9, "Ni": 12.1, "Ga": 11.8}}, "structure": {"cell": {"a": 4.085, "b": 5.723, "c": 12.252}, "sites": [["Co", "2a", 0, 0, 0], ["Ni", "2d", 0.5, 0, 0.5], ["Ni", "4i", 0, 0, 0.3312], ["Ni", "4j", 0.5, 0, 0.1651], ["Ga", "4h", 0, 0.2479, 0.5], ["Ga", "8l", 0, 0.2509, 0.1666]], "relaxed_in": "r²SCAN", "starting_structure": "a calculated one from the Alexandria database"}, "ground_state": {"method": "r²SCAN", "program": "our DFT code", "energy_above_hull_meV_per_atom": 47, "magnetic_order": "antiferromagnetic"}, "notes_on_the_results": {"notes": ["The remaining notes are on the crystal's structure and ground state.", "The crystal's relaxation began in space group C2/m with 12 atoms in the primitive cell, and ended within 0.03 Å of the higher symmetry of space group Immm."]}, "run_times": {"this_property": ["Our DFT code, r²SCAN single point with Bader charges (24 atoms, 288 k-points, spin-polarised): 5.5 min on 16 vCPUs (Intel Xeon)."]}}